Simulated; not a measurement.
{"material": "amorphous Al₅₂Hf₃₈Si₁₀ oxynitride with 50% N", "nominal_atomic_percent": {"Al": 21.74, "Hf": 15.89, "N": 29.1, "O": 29.1, "Si": 4.18}, "how_its_cells_were_made": "The learned potential PET-MAD-S 1.6 cooled 6 melts of about 100 atoms (starting temperature 4300 to 4400 K) at 94 to 98 K/ps, with its pressure corrected to DFT's, to 45% of their starting temperature, and then to 300 K in a few ps. VASP, in r²SCAN+rVV10 without spin, then relaxed each glass's atoms and volume at 0 K. Springs kept the hot anions from pairing. So fast a quench leaves more disorder than a real glass has, and the composition may really crystallise or unmix.", "cell": "Number 4 of 6. One cell's values scatter about the glass's.", "atoms_in_the_cell": {"Al": 22, "Hf": 16, "N": 30, "O": 30, "Si": 5}, "structure": {"method": "A learned potential's quench, last relaxed in r²SCAN+rVV10 by our DFT code.", "cubic_cell_side_angstrom": 10.75, "positions_angstrom": {"Al": [[3.32, 7.46, 4.68], [1.99, 10.06, 5.76], [6.44, 2.33, 0.84], [7.13, 5.91, 5.21], [4.49, 7.19, 10.15], [1.37, 8.22, 0.14], [5.54, 10.38, 10.68], [5.02, 7.61, 6.9], [6.27, 7.42, 1.26], [7.34, 1.12, 8.34], [4.61, 2.08, 8.98], [8.27, 0.47, 0.66], [10.11, 3.15, 7.83], [4.99, 0.16, 6.56], [8.87, 8.35, 10.66], [8.73, 3.51, 5.33], [6.66, 3.87, 3.5], [9.59, 5.59, 3.34], [3.73, 1.41, 0.72], [10.51, 0.95, 4.2], [1.27, 8.55, 2.76], [5.85, 3.04, 6.25]], "Hf": [[3.62, 4.33, 4.51], [2.42, 2.19, 6.63], [10.53, 8.54, 8.43], [0.25, 7.71, 5.37], [7.71, 0.53, 4.91], [0.61, 0.53, 0.42], [9.45, 5.52, 10.6], [6.69, 5.47, 7.99], [1.72, 3.51, 9.68], [1.68, 5.34, 2.26], [9.37, 3.0, 1.96], [4.78, 1.52, 3.45], [3.36, 5.25, 7.75], [7.67, 8.82, 7.19], [8.46, 8.61, 3.03], [2.8, 9.87, 8.75]], "N": [[8.07, 3.64, 0.37], [0.21, 1.66, 2.58], [1.92, 2.12, 0.54], [6.98, 0.68, 10.14], [8.55, 2.44, 8.36], [3.08, 1.04, 2.53], [5.4, 3.4, 2.28], [3.98, 0.37, 9.86], [1.99, 8.72, 4.44], [4.93, 2.98, 10.59], [4.88, 6.58, 8.5], [5.2, 6.02, 0.72], [5.54, 10.72, 4.67], [9.67, 1.52, 0.1], [6.37, 8.61, 2.65], [2.22, 4.33, 6.07], [0.36, 5.78, 4.38], [0.94, 9.97, 9.53], [10.51, 7.43, 10.25], [8.61, 9.01, 8.97], [3.2, 3.03, 8.33], [3.18, 0.13, 6.89], [10.39, 4.95, 1.73], [2.23, 3.59, 3.24], [5.73, 1.62, 7.53], [8.51, 4.06, 3.56], [6.78, 7.01, 6.63], [4.18, 2.49, 5.23], [10.33, 3.98, 9.53], [7.46, 4.36, 6.29]], "O": [[9.28, 1.84, 5.14], [10.25, 3.98, 6.26], [1.26, 8.95, 6.97], [0.85, 2.27, 7.96], [6.73, 2.39, 4.65], [9.52, 8.42, 6.49], [2.95, 8.16, 9.96], [1.11, 0.76, 5.29], [4.91, 8.12, 4.93], [5.08, 4.38, 7.11], [7.8, 0.11, 6.85], [5.6, 8.58, 10.72], [5.48, 9.31, 7.33], [1.1, 9.59, 1.4], [7.75, 1.53, 2.05], [2.09, 5.38, 9.23], [10.41, 8.04, 3.32], [0.54, 6.36, 6.88], [8.32, 6.7, 4.03], [8.89, 9.65, 1.16], [7.43, 9.12, 4.88], [3.13, 6.13, 3.59], [2.97, 4.6, 0.85], [5.35, 0.73, 1.4], [3.44, 6.86, 6.34], [8.05, 6.02, 9.28], [5.76, 5.16, 4.33], [8.09, 7.22, 1.09], [9.28, 10.42, 3.88], [1.81, 7.29, 1.63]], "Si": [[1.84, 2.18, 2.39], [9.01, 2.82, 9.94], [4.65, 4.39, 0.9], [0.71, 5.06, 5.87], [5.9, 9.12, 4.15]]}}, "density": {"method": "The volume that VASP's r²SCAN+rVV10 gave after the learned potential's quench.", "known_error": "It was 4% from the measured density (root mean square) in 45 oxide glasses and dense films.", "g_per_cm3": 6.0}, "thermal_conductivity": {"method": "Calculated by the harmonic theory of Allen and Feldman, in r²SCAN+rVV10 without spin, by our plane-wave PAW DFT code. That relaxed the cell's atoms again at its volume, to 0.003 eV/Å, and found its force constants by perturbation theory, at 500 eV and Γ. They were interpolated to 4×4×4 wavevectors, with the long-ranged forces of the Born charges. A mode's diffusivity sums its couplings to the others by the heat flux, and we gave that sum's delta function a Gaussian's standard deviation of 1.4 meV, which is four spacings of the lower half of the modes. The modes have Bose–Einstein statistics, and the structure is frozen at every temperature. Anharmonicity, the long free paths of sound waves, any electrons' heat and a film's interfaces are left out.", "known_error": "It usually reads low, and it failed its check on films. For about 55 bulk oxide glasses at room temperature, it gave a median 0.8 of the measured value, and 0.65 to 1.1 for eight in ten. About a quarter of those were measured as diffusivities, which we multiplied by our own heat capacities. For 19 oxide and nitride films the median was 0.8 too, but that range was 0.5 to 1.6, and it predicted the changes between one laboratory's films no better than assuming none. In–Zn and In–Ga–Zn oxides read 0.45 to 0.75, and no oxide of Hf or Zr could be checked. Other temperatures are nearly unchecked, and the cold values can be much lower still, as Si₃N₄'s was at 100 K.", "at_300_k_w_per_m_k": 0.786, "along_x_y_and_z_at_300_k_w_per_m_k": [0.795, 0.777, 0.785], "by_temperature_w_per_m_k": {"100 K": 0.318, "150 K": 0.479, "200 K": 0.61, "250 K": 0.71, "300 K": 0.786, "400 K": 0.885, "500 K": 0.942, "600 K": 0.978}}, "dielectric_response": {"method": "Perturbation theory in r²SCAN+rVV10 by our DFT code, on a shifted 2×2×2 mesh, with the ions' part from the harmonic modes at Γ. One soft mode can dominate that part in a cell.", "known_error": "These weren't themselves checked against measurements. In 356 oxide cells both constants were a median 2% above those of a method in VASP, whose static constant erred by about 25% against measured oxides. That one was 1.6 to 1.8 times too high for five of nine films with much La or Zr, and only 0.4 to 0.6 of the four highest measured constants, those of Nb₂O₅, SrTa₂O₆, LaLuO₃ and a bismuth borate.", "electronic_dielectric_constant": 4.35, "static_dielectric_constant": 14.0, "mean_born_charges_e": {"Al": 2.79, "Hf": 4.53, "N": -2.69, "O": -2.29, "Si": 3.08}}, "run_times": ["r²SCAN+rVV10 relaxation, perturbation theory with a field and Allen–Feldman sums in our DFT code (103 atoms): 613 s on 16 vCPUs (AMD EPYC)."]}